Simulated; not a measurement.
{"formula": "Fe2CoSn3", "space_group": "Cmmm", "property": "Mössbauer parameters", "of": {"nucleus": "119Sn"}, "method": {"name": "r²SCAN", "program": "dft", "known_error": "In our tests its isomer shifts missed 27 measured ones by 0.12 mm/s on average, and its splittings were typically a quarter off, and too large for tin(II)."}, "notes": ["The parameters are for atoms at rest. Velocities are for the γ ray of 23.87 keV. The splitting has the sign of eQVzz, for the excited level's tabulated quadrupole moment Q of −132 mb (Stone, IAEA, INDC(NDS)-0833, 2021). A site's number counts its element's sites in the structure's order.", "The hyperfine field rests on the calculated magnetic order, leaves out its orbital and dipolar parts, and isn't given as a value. At Sb in Pd₂MnSb it was 15% too large (Phys. Rev. C 13, OSTI 7362589).", "The isomer shift is against CaSnO₃ or SnO₂, from the density at the nucleus by a straight line that is fitted to the measured shifts of 27 sites. How well it ranks similar crystals hasn't been tested.", "Spin–orbit coupling is left out, which can move the gradients at and beside Sn. In our tests it moved some heavy elements' by next to nothing, and Bi's in Bi₂Se₃ by over half.", "The gradients are those of the magnetic state, whose order, uneven filling of the orbitals or slight distortion can give a site a gradient or an asymmetry that the structure's symmetry forbids.", "The remaining notes are on the crystal's structure and ground state.", "r²SCAN puts the magnetic metals Cr, Fe and Co too low in energy beside many of their compounds, so one that has been made can seem unstable, most of all where that element is among its competing phases. r²SCAN puts grey tin, the reference for Sn, about 0.1 eV per atom too far below white tin, the metal (against the real difference in Mehl et al., arXiv:2010.07168). So a metal's formation energy can be about 0.1 eV too high for each Sn atom, as our fit to measured intermetallics also finds, with a wide scatter. That changes its energy above the hull only where elemental Sn is a competing phase.", "r²SCAN can give a metal moments that are too large, or that the real one lacks, and can choose the wrong order."], "values": {"sites": {"Sn1": {"isomer_shift_mm_per_s": 2.02, "quadrupole_splitting_mm_per_s": -3.28, "Vzz_1e21_V_per_m2": 39.5, "asymmetry": 0.1, "Vzz_axis": "along c", "contact_hyperfine_field_T": null}, "Sn2": {"isomer_shift_mm_per_s": 1.84, "quadrupole_splitting_mm_per_s": 1.65, "Vzz_1e21_V_per_m2": -19.9, "asymmetry": 0.03, "Vzz_axis": "along c", "contact_hyperfine_field_T": null}}, "mean_isomer_shift_mm_per_s": 1.9}, "structure": {"cell": {"a": 5.29, "b": 9.184, "c": 4.507}, "sites": [["Fe", "4e", 0.25, 0.25, 0], ["Co", "2a", 0, 0, 0], ["Sn", "2b", 0.5, 0, 0], ["Sn", "4j", 0, 0.1674, 0.5]], "relaxed_in": "r²SCAN", "starting_structure": "a calculated one from the Open Quantum Materials Database"}, "ground_state": {"method": "r²SCAN", "program": "dft", "energy_above_hull_meV_per_atom": 167, "magnetic_order": "ferromagnetic"}, "notes_on_the_results": {"notes": ["At Sn1 the calculation gives a contact hyperfine field of +42.2 T, counted as positive along the crystal's net spin moment.", "At Sn2 the calculation gives a contact hyperfine field of +35.9 T, counted as positive along the crystal's net spin moment.", "By Löwdin's projections, Sn1's valence shell holds 1.58 s and 2.90 p electrons, of which the p orbital along the axis of Vzz holds 0.68 electrons, and the two across it 1.11 each on average; Sn2's valence shell holds 1.48 s and 2.90 p electrons, of which the p orbital along the axis of Vzz holds 1.16 electrons, and the two across it 0.87 each on average. These counts move charge from anions to cations, so they compare only between sites with like neighbours, and to about 0.03 electron. In our tests such counts followed large changes of a gradient, but not always those of about 10%. In a few test crystals an s electron was worth about +3.6 mm/s of shift, and a p electron −0.4."]}, "run_times": {"this_property": ["r²SCAN single point with electric field gradients, 2 runs (6 atoms, spin-polarised): 54 s (1,728 k-points) and 1.8 min (3,744 k-points) on 16 vCPUs (AMD EPYC).", "r²SCAN single point (6 atoms, 768 k-points, spin-polarised): 1.8 min on 4 vCPUs (AMD EPYC).", "Together these used 50 vCPU-minutes."]}}